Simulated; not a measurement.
{"property": "XPS core-level shifts at a defect", "host": "orthorhombic Si₂N₂O", "formula": "Si2N2O", "space_group": "Cmc2_1", "defect": "F on a site of O next to a vacancy of O", "symbol": "F_O–v_O(+1)", "charge": 1, "series": ["Core-level shifts of F in orthorhombic Si₂N₂O", "Core-level shifts of the host's atoms around a guest on a site of O next to a vacancy of O in orthorhombic Si₂N₂O"], "method": "Every value is calculated by DFT, and not measured, in the plane-wave PAW program VASP 6.6.1. The cell has 160 sites, on a lattice from r²SCAN in our DFT code, with one mean-value k-point, a cutoff of 410 eV and the PAW files F, N, O and Si_GW. The start is the lowest state of this charge in an earlier search of many sites, shapes and spins, in r²SCAN and HSE06. Its relaxation is in the meta-GGA r²SCAN, as a closed shell. That state's bonds, charges and core levels are used to choose at most three atoms, within 5.5 Å of the defect. On that structure, r²SCAN, the screened hybrid HSE06 and the GGA PBEsol give each one's binding energy as the difference of two total energies (ΔSCF), without and with a whole core hole. Its electron leaves the cell, the valence electrons relax, and the atoms and the other core electrons are held. The hole has no spin, and there is no spin–orbit coupling. Such an energy holds a constant of the PAW file, so only its shift is given, from a reference in the same supercell. Our own code aligns each cell with the perfect one by its far atoms' core levels, and takes out the potential of a charged defect's images, as Kumagai and Oba's point charges (Phys. Rev. B 89, 195205) in the crystal's calculated static permittivity. Bader charges are from critic2, with the smooth valence density summed in the whole density's basins, so they can differ from all-electron ones. The warm-ups start from neutral atoms' density, which in a charged cell draws a harmless warning from VASP's mixer (BRMIX).", "definitions": "A positive shift is to a higher binding energy. It's that between two peaks of one sample, with one Fermi level, in the limit of few defects. A defect that moves the Fermi level also moves all the peaks together, which isn't counted. A charged defect's own potential is counted, with no screening by free carriers or by a nearby defect of the other sign. The initial-state part is from the Kohn–Sham core level in the ground state, and the screening part is the rest, which is negative where the electrons screen the hole better than at the reference. The final state is the one that an SCF with a closed shell reached, and there are no satellites, widths or intensities. Few atoms lie beside a dilute defect, so a shift doesn't show that its peak could be seen. A small v is a vacancy.", "lab_check": "This method missed its lab check, whose mark was a mean miss of 25%. On 36 shifts of a host's atom with one or two known bonds changed, r²SCAN's mean miss was 0.63 eV, or 56% of the measured shifts' mean size (59% in HSE06 and 52% in PBEsol). Of the 34 that were measured at 0.3 eV or more, it gave 33 the right sign and 1 almost no shift, but it gave the smaller shift of Si–H in silicon the wrong sign. All are lines of O, C, Si, Ge or As, so no metal's line was checked, and none was measured at a lone defect in a bulk crystal. They are of the same bond at a surface, at an interface or in a film, where its strain, screening and charge differ. Our shift was too large in 13 of the 14 where our defect was charged (mostly O–H), and too small in 15 of the 22 where it was neutral. On 6 shifts between two forms of a guest, mostly in heavily doped or implanted samples, r²SCAN's mean miss was 2.55 eV (89%), with every sign right. Most of that miss is from two shifts in SiO₂ between forms of opposite charge, which it made about 2.5 times too large.", "known_error": "In our tests in r²SCAN, a cell about twice as large moved 35 shifts at 16 charged defects by a mean 0.02 eV (1.5% of their mean size) and at most 0.08, and 12 shifts at 6 neutral ones by a mean 0.04 eV (6%) and at most 0.15, at a deep defect in silicon. A cutoff of 600 eV with harder PAW files for the light elements moved 20 shifts by a mean 0.01 eV (0.7%). Like atoms' core levels in the perfect cells differ by up to 0.04 eV, and mostly by under 0.01, so a shift of under 0.1 eV means little. Searching 61 defects again, with three times the random moves, found a lower state at 7 of their 183 stable charges (4%).", "notes": ["In our tests on a few gas molecules, the frozen core of this PAW file for Si made Si 2p shifts about 10% larger than all-electron ΔSCF's in PySCF with bonds to F or Cl, and about 20% with bonds to O."], "lines": [{"line": "F 1s", "atom": "F1", "which": "the defect's own F", "neighbours_in_r²SCAN": "2 Si at 1.78 to 1.79 Å", "Bader_charge_in_r²SCAN_e": -0.92, "against": "the line of F_O(+1) in the same crystal", "shift_eV": {"r²SCAN": -0.03, "HSE06": -0.03, "PBEsol": -0.03}, "agreement_between_methods": "The three methods agree that it's within 0.1 eV of zero. They span 0.00 eV.", "parts_in_r²SCAN_eV": {"initial_state": -0.03, "screening": 0.0}, "alignment_and_images_included_in_r²SCAN_eV": -0.05, "reference_sites_in_r²SCAN": [{"neighbours": "2 Si at 1.79 Å", "Bader_charge_e": -0.92}]}, {"line": "Si 2p", "atom": "Si5", "which": "the Si whose bonds the defect changes most, or one of several such, which is on or near a site of its own, 1.8 Å from the nearest part of the defect", "neighbours_in_r²SCAN": "3 N at 1.68 Å and 1 F at 1.79 Å", "Bader_charge_in_r²SCAN_e": 3.1, "against": "the line of Si in the perfect crystal", "shift_eV": {"r²SCAN": 1.42, "HSE06": 1.47, "PBEsol": 1.36}, "agreement_between_methods": "The three methods agree on the sign. They span 0.11 eV, or 8% of their mean size.", "parts_in_r²SCAN_eV": {"initial_state": 1.48, "screening": -0.06}, "alignment_and_images_included_in_r²SCAN_eV": 0.49, "reference_sites_in_r²SCAN": [{"neighbours": "1 O at 1.63 Å and 3 N at 1.72 to 1.73 Å", "Bader_charge_e": 3.13}]}, {"line": "N 1s", "atom": "N11", "which": "of the N at and around the defect, the one with the largest initial-state shift, which is on or near a site of its own, 2.7 Å from the nearest part of the defect", "neighbours_in_r²SCAN": "3 Si at 1.68 to 1.75 Å", "Bader_charge_in_r²SCAN_e": -2.3, "against": "the line of N in the perfect crystal", "shift_eV": {"r²SCAN": 1.0, "HSE06": 1.01, "PBEsol": 0.97}, "agreement_between_methods": "The three methods agree on the sign. They span 0.04 eV, or 4% of their mean size.", "parts_in_r²SCAN_eV": {"initial_state": 1.02, "screening": -0.02}, "alignment_and_images_included_in_r²SCAN_eV": 0.48, "reference_sites_in_r²SCAN": [{"neighbours": "3 Si at 1.72 to 1.73 Å", "Bader_charge_e": -2.31}]}], "structure_in_r²SCAN": {"shape": "One F lies on a 2-fold site of O, with 2 Si at 1.78 to 1.79 Å. A 2-fold site of O is empty, 4.04 Å from the F. Of the host's other atoms, these have drawn together: Si–Si from 3.14 to 2.61 Å.", "largest_force_eV_per_Å": 0.02, "triplet_above_the_closed_shell_at_this_structure_and_k_point_eV": 4.65, "nearest_and_most_shifted_atoms": {"columns": "atom, x, y and z (Å from the defect's middle), Bader charge (e), and initial-state shift (eV; F 1s, N 1s and Si 2p) from its own site in the perfect crystal, or for one of the defect's own atoms from its reference", "rows": ["F1 -0.003 1.623 1.199 -0.92 -0.03", "Si2 -1.297 -1.978 -1.464 +2.30 +0.57", "Si3 1.311 -1.979 -1.465 +2.30 +0.58", "Si4 1.737 1.935 0.963 +3.10 +1.47", "Si5 -1.745 1.935 0.962 +3.10 +1.48", "N6 -2.271 -0.717 -0.693 -2.29 +0.75", "N7 2.282 -0.717 -0.692 -2.30 +0.76", "N8 -1.844 -3.467 -0.701 -2.30 +0.54", "N9 1.859 -3.465 -0.699 -2.29 +0.54", "N10 2.443 0.628 1.745 -2.30 +0.99", "N11 -2.453 0.624 1.741 -2.30 +1.02", "N12 -1.951 3.415 1.739 -2.30 +0.96", "N13 -1.835 -2.091 -3.124 -2.29 +0.53", "N14 1.954 3.415 1.737 -2.30 +0.97", "N15 1.848 -2.096 -3.126 -2.29 +0.52", "N16 1.937 2.042 -0.702 -2.30 +0.96", "N17 -1.948 2.047 -0.702 -2.30 +0.98"]}, "references": {"F_O(+1)": "One F lies on a 2-fold site of O, with 2 Si at 1.79 Å."}, "primitive_cell_Å": ["0.0000 0.0000 4.8559", "4.4423 2.7505 0.0000", "-4.4423 2.7505 0.0000"], "supercell_matrix": [[-2, 2, 1], [-2, -2, -1], [0, -2, 1]], "nearest_image_Å": 13.5}, "run_times": ["r²SCAN relaxation in VASP, with core levels and a triplet's single point, 2 runs (159 to 160 atoms): 799 to 1,390 s each on 16 vCPUs (AMD EPYC).", "r²SCAN relaxation of the perfect cell in VASP, with core levels (160 atoms): 292 s on 16 vCPUs (AMD EPYC).", "r²SCAN single point in VASP, and its Bader charges in critic2, 3 runs (159 to 160 atoms): 210 to 421 s each on 16 vCPUs (AMD EPYC).", "r²SCAN single points without a core hole and with each, in VASP, from a semilocal warm-up, 4 runs (159 to 160 atoms): 512 to 1,061 s each on 16 vCPUs (AMD EPYC, Intel Xeon).", "HSE06 single point without a core hole, in VASP, from a semilocal warm-up, 3 runs (159 to 160 atoms): 833 to 839 s each on 16 vCPUs (AMD EPYC).", "HSE06 single point with a core hole, in VASP, from a semilocal warm-up, 6 runs (159 to 160 atoms): 675 to 991 s each on 16 vCPUs (AMD EPYC, Intel Xeon).", "PBEsol single points without a core hole and with each, in VASP, from a semilocal warm-up, 4 runs (159 to 160 atoms): 149 to 393 s each on 16 vCPUs (AMD EPYC).", "PBEsol single point without a core hole, in VASP, from a semilocal warm-up (160 atoms): 70 s on 16 vCPUs (AMD EPYC)."]}